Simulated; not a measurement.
{"formula": "SmInSnBr6", "space_group": "P312", "property": "refractive index and optical absorption", "method": {"name": "r²SCAN+rVV10 by independent particles, moved to HSE06's gap, without excitons, local fields, phonons or spin–orbit coupling", "program": "our DFT code", "known_error": "We have no test with 4f electrons held in the core, and in our tests on 54 other crystals with direct gaps over 1.2 eV, it missed the refractive index measured below the gap by 3% on average."}, "notes": ["The 4f electrons of Sm are held in the core, so every transition from or to them is missing, and the real crystal can absorb light below these onsets.", "The onsets share the error of HSE06's gap. In our tests on six semiconductors with 4f electrons in the core, HSE06's gap was narrower than the measured one, mostly an edge of absorption, by 0.35 eV on average and by up to 0.6.", "The remaining notes are on the crystal's structure and ground state.", "Sm is calculated as trivalent, with its 4f electrons held in the core, so their moment and levels are left out. Its PAW file is pslibrary's, regenerated with an added f projector that was set by agreement with VASP.", "Sm's empty 4f level may really lie below the conduction band, and narrow the gap.", "The gap in r²SCAN+rVV10 is usually too narrow, unless a real 4f level lies inside it.", "With spin–orbit coupling a gap in r²SCAN+rVV10 is usually too narrow, so it needn't be nearer the real one than the gap without.", "The ground state's values with spin–orbit coupling are our DFT code's without it, plus the changes that VASP finds in r²SCAN, since our DFT code can't add it with our PAW files that hold 4f electrons in the core."], "caution": "Some of these results are doubtful; see the notes after them.", "structure": {"cell": {"a": 7.524, "c": 6.731}, "sites": [["Sm", "1a", 0, 0, 0], ["In", "1d", "1/3", "2/3", 0.5], ["Sn", "1e", "2/3", "1/3", 0], ["Br", "6l", 0.3226, 0.0261, 0.2447]], "relaxed_in": "r²SCAN+rVV10", "starting_structure": "a calculated one from the Alexandria database"}, "values": {"refractive_index_at_long_wavelengths": 2.1, "electronic_permittivity": 4.42, "refractive_index_at_589_nm": 2.22, "refractive_index_at_589_nm_by_polarisation": {"across c": 2.24, "along c": 2.18}, "birefringence_at_long_wavelengths": 0.05, "birefringence_at_589_nm": 0.06, "abbe_number": 12, "onset_of_direct_absorption_at_1_per_μm_eV": 3.58, "onset_above_band_gap_eV": 0.16, "onset_of_direct_absorption_at_10_per_μm_eV": 3.82, "direct_absorption_at_589_nm_per_μm": 0, "efficiency_of_an_ideal_solar_cell_0.5_μm_thick_by_direct_absorption_percent": 0.9}, "ground_state": {"method": "r²SCAN+rVV10", "program": "our DFT code", "energy_above_hull_meV_per_atom": 56, "magnetic_order_without_4f_moments": "none"}, "notes_on_the_results": {"notes": ["Every transition is moved up by 0.44 eV, which makes the least direct gap 3.56 eV, as in HSE06. The band gap in HSE06 is 3.42 eV, and without phonons nothing is absorbed between the two.", "The transition across r²SCAN+rVV10's least direct gap, at Γ, is allowed: its Kane energy 2|p|²/m is 1.26 eV, as a mean over polarisations (0.00 across c and 3.8 along c).", "Some polarisation reaches 1 per μm at 3.56 eV, and at 3.66 eV all of them do, a spread of 0.11 eV. By axis, it is first reached at 3.66 eV across c and 3.56 eV along c.", "Up to 11 eV, the mean ε₂, smoothed by 0.1 eV, has peaks of 8.6 at 4.3 eV, 7.6 at 5.9 eV and 3.5 at 8.3 eV.", "Spin–orbit coupling, which is left out, narrows the least direct gap by an estimated 0.07 eV, and may move the onsets by as much.", "The remaining notes are on the crystal's structure and ground state.", "The ground state's band edges weren't searched for again with spin–orbit coupling, so its gap with that may be too wide."]}, "run_times": {"this_property": ["Our DFT code, HSE06 single point with band energies (9 atoms, 36 k-points, bands at 5 k-points): 2.1 min on 16 vCPUs (Intel Xeon).", "Our DFT code, r²SCAN+rVV10 single point with independent-particle optics (9 atoms, 80 k-points, 102 bands, k·p interpolation between the k-points): 54 s on 4 vCPUs (Intel Xeon).", "Our DFT code, r²SCAN+rVV10 single point with independent-particle optics (9 atoms, 80 k-points, 1 k-point for the optics, 28 empty bands): 54 s on 4 vCPUs (Intel Xeon).", "Together these used 41 vCPU-minutes."]}}